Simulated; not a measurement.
{"formula": "Sc5Al", "space_group": "Cmmm", "property": "plasma frequency and Fermi velocity", "method": {"name": "r²SCAN", "program": "The DFT code and BoltzTraP2 26.3.1", "known_error": "In our tests on 28 metals, its plasma frequencies missed the measured ones by 13% in the median and were mostly too high, most of all in the magnets Fe and FeSn, at 1.7 and 2.6 times the measured."}, "notes": ["BoltzTraP2 interpolated the bands from 898 irreducible k-points. The sums over the Fermi surface are at 300 K, without spin–orbit coupling. The plasma frequency is Drude's, unscreened. All electrons are taken to have one mean free path λ, which isn't calculated. Correlations that make electrons heavier are left out.", "These are the figures of the magnetic order that is given, and can change much with that order."], "caution": "The crystal's structure or ground state is in some doubt; see the notes after the results.", "structure": {"cell": {"a": 4.49, "b": 13.814, "c": 4.45}, "sites": [["Sc", "2a", 0, 0, 0], ["Sc", "4i", 0, 0.3353, 0], ["Sc", "4j", 0, 0.1583, 0.5], ["Al", "2c", 0.5, 0, 0.5]], "relaxed_in": "r²SCAN", "starting_structure": "a calculated one from the Alexandria database"}, "values": {"plasma_frequency_eV": 1.37, "rms_fermi_velocity_1e5_m_per_s": 1.84, "resistivity_times_mean_free_path_1e-16_ohm_m2": 53.0, "lowest_plasma_frequency_eV": 1.25, "highest_plasma_frequency_eV": 1.43, "resistivity_times_mean_free_path_along_best_axis_1e-16_ohm_m2": 50.9, "resistivity_times_mean_free_path_along_worst_axis_1e-16_ohm_m2": 56.7}, "ground_state": {"method": "r²SCAN", "program": "dft", "energy_above_hull_meV_per_atom": 56, "magnetic_order": "antiferromagnetic"}, "notes_on_the_results": {"notes": ["The plasma frequency is 1.43 eV along a, 1.42 along c and 1.25 along b, with a root mean square of 1.37. On their own k-mesh, these sums have 0.49 states per eV and atom at the Fermi level.", "The resistivity times λ is 50.9 × 10⁻¹⁶ Ω m² along c, 51.9 along a and 56.7 along b, with a harmonic mean of 53.0.", "The remaining notes are on the crystal's structure and ground state.", "DFT often gives a metal weak moments that the real one lacks, so this one's may not be real.", "In its magnetic order, a distortion shifts atoms by up to 0.03 Å, which is averaged out in the structure that is given."]}, "run_times": {"this_property": ["r²SCAN single point with band energies, 8 runs (12 atoms, 324 k-points, spin-polarised): from 35 s (bands at 66 k-points) to 78 s (bands at 449 k-points) on 16 vCPUs (AMD EPYC), summing to 8.1 min.", "BoltzTraP2, band interpolation and Boltzmann transport, 4 runs (12 atoms, 20 bands): from 5 s (66 irreducible k-points) to 10 s (898 irreducible k-points) on 4 vCPUs (AMD EPYC), summing to 26 s.", "Together these used 2.2 vCPU-hours."]}}